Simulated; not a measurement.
{"formula": "Ba2Pd6CuSi", "space_group": "C2/m", "property": "electric field gradients and quadrupole couplings", "method": {"name": "r²SCAN", "program": "our DFT code", "known_error": "In our tests on 74 crystals, 83 quadrupole couplings of various elements lay typically 10% from the measured ones, and within 25% four times in five, though small ones can be far off."}, "notes": ["The gradients are for atoms at rest. Vzz is the tensor's principal value of largest size. A coupling is the size of eQVzz/h, for the isotope's tabulated quadrupole moment Q (Stone, IAEA, INDC(NDS)-0833, 2021). A site's number counts its element's sites in the structure's order."], "caution": "Some of these results are doubtful; see the notes after them.", "values": {"sites": {"Ba": {"Vzz_1e21_V_per_m2": -1.97, "asymmetry": 0.77, "isotope": "137Ba", "quadrupole_coupling_size_MHz": 11.2, "highest_NQR_line_MHz": 6.14}, "Pd1": {"Vzz_1e21_V_per_m2": -9.86, "asymmetry": 0.34, "isotope": "105Pd", "quadrupole_coupling_size_MHz": 157, "highest_NQR_line_MHz": 46.2}, "Pd2": {"Vzz_1e21_V_per_m2": -11.1, "asymmetry": 0.3, "isotope": "105Pd", "quadrupole_coupling_size_MHz": 177, "highest_NQR_line_MHz": 52.2}, "Cu": {"Vzz_1e21_V_per_m2": -5.12, "asymmetry": 0.17, "Vzz_axis": "at 37° to its shortest bond (to Pd)", "isotope": "63Cu", "quadrupole_coupling_size_MHz": 27.2, "highest_NQR_line_MHz": 13.7}, "Si": {"Vzz_1e21_V_per_m2": -4.9, "asymmetry": 0.15}}}, "structure": {"cell": {"a": 11.844, "b": 5.663, "c": 8.062, "beta": 129.2}, "sites": [["Ba", "4i", 0.2649, 0, 0.8141], ["Pd", "4i", 0.2515, 0, 0.3777], ["Pd", "8j", 0.0207, 0.2449, 0.2872], ["Cu", "2a", 0, 0, 0], ["Si", "2d", 0, 0.5, 0.5]], "relaxed_in": "r²SCAN", "starting_structure": "a calculated one from the Alexandria database"}, "ground_state": {"method": "r²SCAN", "program": "our DFT code", "energy_above_hull_meV_per_atom": 55, "magnetic_order": "none"}, "notes_on_the_results": {"notes": ["By Löwdin's projections, Cu's d orbitals hold 9.76 electrons, and dxy + dx²−y² − (dxz + dyz)/2 − dz² is +0.04, with z along the axis of Vzz. These counts move charge from anions to cations, so they compare only between sites with like neighbours, and to about 0.03 electron. A positive imbalance makes Vzz more positive, but uneven p orbitals, which aren't counted, often outweigh it.", "The gradient at Pd1 and Pd2 is what is left of large parts that cancel. In our repeats of gradients over 0.3 × 10²¹ V/m² that passed our other checks, our DFT code's and VASP's sizes differed by over a quarter at 3 of 36 sites of Pd and 12 of 55 of Pt.", "At Ba, Pd1, Pd2 and Si, a coarser mesh of k-points may change the gradient by up to a quarter, or by 0.04 × 10²¹ V/m² where it is small."]}, "run_times": {"this_property": ["Our DFT code, r²SCAN single point with electric field gradients, 2 runs (10 atoms): 30 s (968 k-points) and 53 s (2,025 k-points) on 16 vCPUs (AMD EPYC).", "Our DFT code, r²SCAN single point (10 atoms, 486 k-points): 25 s on 16 vCPUs (AMD EPYC).", "Together these used 29 vCPU-minutes."]}}